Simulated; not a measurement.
{"formula": "Pt5Sb2", "space_group": "C2/c", "property": "relaxed structure and formation energy", "method": {"name": "r²SCAN", "program": "our DFT code", "known_error": "On compounds other than oxides and halides in our tests, it missed measured formation enthalpies by 0.06 eV per atom and volumes by 1.6% on average. Its competing phases and elements may have used any of our builds. Put on one zero, their energies agreed within 0.13 meV per atom in nine of ten, but about one magnetic run in fifty ended in another state."}, "notes": ["A learned potential took the relaxation's first steps, and DFT finished it. No distortion of lower symmetry was looked for, except any that an order of spins or orbitals brings, so the crystal may be unstable against one.", "The values with spin–orbit coupling rest on a further run, with no atom moved. All the others leave it out. In our tests on six compounds, our DFT code and VASP differed by 0.01 eV per atom on average in the coupling's effect on the formation energy.", "The hull is built from a list of measured and predicted phases of these elements, in the same method. Most of those were relaxed by a learned potential and then loosely by DFT, which in a few left the potential's cell as it was.", "In our tests the cohesive energies of 22 transition metals missed by 0.4 eV per atom on average, and a compound carries its elements' errors in proportion.", "The states at the Fermi level are averaged over about 0.1 eV.", "A label such as Pt1 counts that element's sites, in the structure's order.", "The formation energy is relative to fcc Pt and rhombohedral Sb."], "values": {"formation_energy_eV_per_atom": -0.291, "energy_above_hull_meV_per_atom": 11, "cohesive_energy_eV_per_atom": 5.08, "band_gap_eV": 0.0, "states_at_fermi_level_per_eV_per_atom": 0.46, "unenhanced_sommerfeld_coefficient_mJ_per_K2_per_mol_of_atoms": 1.09, "density_g_per_cm3": 15.58, "volume_Å3_per_atom": 18.56, "magnetic_order": "none", "formation_energy_with_spin_orbit_eV_per_atom": -0.251, "band_gap_with_spin_orbit_eV": 0.0, "states_at_fermi_level_with_spin_orbit_per_eV_per_atom": 0.46, "dimensions_of_bonding": 3, "is_polar": false, "nearest_neighbours_Å": {"Pt–Sb": 2.61}, "neighbours": {"Pt1": "2 Sb at 2.66 Å and 8 Pt at 2.75 to 2.87 Å", "Pt2": "3 Sb (1 at 2.61, 1 at 2.72 and 1 at 2.73 Å) and 5 Pt at 2.73 to 2.82 Å", "Pt3": "3 Sb (1 at 2.61, 1 at 2.69 and 1 at 3.16 Å) and 6 Pt at 2.73 to 2.93 Å", "Sb": "7 Pt (6 at 2.61 to 2.73 and 1 at 3.16 Å)"}, "shortest_distances_of_other_pairs_Å": {"Sb–Sb": 3.61}, "lowest_mixture_of_other_formulas": [{"formula": "Pt2Sb", "space_group": "Aea2", "share_of_atoms": 0.857, "formation_energy_eV_per_atom": -0.332, "structure_is_by_analogy": true}, {"formula": "Pt", "share_of_atoms": 0.143}], "energy_above_that_mixture_meV_per_atom": -6}, "structure": {"cell": {"a": 11.796, "b": 6.125, "c": 7.412, "beta": 104.02}, "sites": [["Pt", "4e", 0, 0.1172, 0.25], ["Pt", "8f", 0.1158, 0.2086, 0.6104], ["Pt", "8f", 0.1243, 0.2236, 0.9814], ["Sb", "8f", 0.167, 0.4201, 0.3156]], "relaxed_in": "r²SCAN", "before_relaxation": {"source": "a guess, made by putting other elements into another crystal's structure, and relaxing or resizing it with learned potentials", "space_group": "C2/c", "cell": {"a": 11.785, "b": 6.015, "c": 7.547, "beta": 103.67}, "sites": [["Pt", "4e", 0, 0.1103, 0.25], ["Pt", "8f", 0.1162, 0.2188, 0.6072], ["Pt", "8f", 0.1246, 0.2294, 0.9799], ["Sb", "8f", 0.1675, 0.413, 0.3104]]}}, "notes_on_the_results": {"notes": ["The crystal lies 11 meV per atom above another structure of this formula, one built by analogy with a form of Pt₅Ge₂, in space group Cmcm. That structure has a formation energy of −0.302 eV per atom and 18.1 Å³ per atom, and is listed with 14 atoms in its primitive cell. On its own mesh of k-points, that structure's gap is zero in r²SCAN.", "The relaxed crystal is itself among the listed phases, one built by analogy with a form of Pt₅P₂.", "No lower state came from starting with parallel spins."]}, "run_times": {"relaxation_and_ground_state": ["The learned potential PET-MAD, first guess at the structure, which DFT may not use (14 atoms): 12 s on 4 vCPUs (AMD EPYC).", "Our DFT code, r²SCAN single point, 2 runs (14 atoms): 17 s (36 k-points, spin-polarised) and 20 s (135 k-points, light settings) on 4 vCPUs.", "Our DFT code, r²SCAN single point, 3 runs (14 atoms): from 14 s to 29 s (both of those: 135 k-points, spin-polarised, light settings) on 16 vCPUs (Intel Xeon), summing to 60 s.", "Our DFT code, r²SCAN relaxation (14 atoms, 180 k-points, 7 steps): 37 s on 16 vCPUs (Intel Xeon).", "Our DFT code, r²SCAN single point with band energies (14 atoms, 200 k-points, bands at 283 k-points): 63 s on 16 vCPUs (Intel Xeon).", "Our DFT code, r²SCAN single point with density of states (14 atoms, 75 k-points, 600-point k-mesh for the density of states): 32 s on 16 vCPUs (Intel Xeon).", "Our DFT code, r²SCAN+SOC single point with density of states (14 atoms, 75 k-points, 600-point k-mesh for the density of states): 92 s on 16 vCPUs (Intel Xeon).", "Together these used 79 vCPU-minutes."]}}